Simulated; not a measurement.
{"formula": "TiNb", "space_group": "Pmma", "property": "electric field gradients and quadrupole couplings", "method": {"name": "r²SCAN", "program": "dft", "known_error": "In our tests on 74 crystals, none a known magnet or with a U, 83 quadrupole couplings lay typically 10% from the measured ones, but small ones can be far off, and in four salts with nearly degenerate d orbitals Fe's Mössbauer splittings were mostly 1.6 to 3 times too large."}, "notes": ["The gradients are for atoms at rest. Vzz is the tensor's principal value of largest size. A coupling is the size of eQVzz/h, for the isotope's tabulated quadrupole moment Q (Stone, IAEA, INDC(NDS)-0833, 2021). A site's number counts its element's sites in the structure's order.", "The gradients are those of the magnetic state, whose order, uneven filling of the orbitals or slight distortion can give a site a gradient or an asymmetry that the structure's symmetry forbids. Where it makes a site's atoms differ, the largest is given. An NQR line leaves out the hyperfine field of that order, which would split it.", "The remaining notes are on the crystal's structure and ground state.", "r²SCAN can give a metal moments that are too large, or that the real one lacks, and can choose the wrong order."], "caution": "Some of these results are doubtful; see the notes after them.", "values": {"sites": {"Ti1": {"Vzz_1e21_V_per_m2": 0.16, "asymmetry": 0.32, "isotope": "49Ti", "quadrupole_coupling_size_MHz": 0.938, "highest_NQR_line_MHz": 0.199}, "Ti2": {"Vzz_1e21_V_per_m2": -0.58, "asymmetry": 0.22, "isotope": "49Ti", "quadrupole_coupling_size_MHz": 3.45, "highest_NQR_line_MHz": 0.735}, "Ti3": {"Vzz_1e21_V_per_m2": 0.6, "asymmetry": 0.85, "isotope": "49Ti", "quadrupole_coupling_size_MHz": 3.56, "highest_NQR_line_MHz": 0.703}, "Nb1": {"Vzz_1e21_V_per_m2": 2.48, "asymmetry": 0.55, "Vzz_axis": "along c", "isotope": "93Nb", "quadrupole_coupling_size_MHz": 19.2, "highest_NQR_line_MHz": 3.12}, "Nb2": {"Vzz_1e21_V_per_m2": -3.69, "asymmetry": 0.45, "Vzz_axis": "along a", "isotope": "93Nb", "quadrupole_coupling_size_MHz": 28.5, "highest_NQR_line_MHz": 4.68}, "Nb3": {"Vzz_1e21_V_per_m2": 3.33, "asymmetry": 0.5, "Vzz_axis": "along b", "isotope": "93Nb", "quadrupole_coupling_size_MHz": 25.8, "highest_NQR_line_MHz": 4.21}}}, "structure": {"cell": {"a": 4.731, "b": 4.615, "c": 9.741}, "sites": [["Ti", "2e", 0.25, 0, 0.084], ["Ti", "2e", 0.25, 0, 0.4094], ["Ti", "2f", 0.25, 0.5, 0.5853], ["Nb", "2e", 0.25, 0, 0.756], ["Nb", "2f", 0.25, 0.5, 0.2538], ["Nb", "2f", 0.25, 0.5, 0.9112]], "relaxed_in": "r²SCAN", "starting_structure": "a calculated one from the Open Quantum Materials Database"}, "ground_state": {"method": "r²SCAN", "program": "dft", "energy_above_hull_meV_per_atom": 53, "magnetic_order": "antiferromagnetic"}, "notes_on_the_results": {"notes": ["By Löwdin's projections, Nb1's d orbitals hold 4.55 electrons, and dxy + dx²−y² − (dxz + dyz)/2 − dz² is 0.00, with z along the axis of Vzz; Nb2's d orbitals hold 4.55 electrons, and dxy + dx²−y² − (dxz + dyz)/2 − dz² is +0.03, with z along the axis of Vzz; Nb3's d orbitals hold 4.49 electrons, and dxy + dx²−y² − (dxz + dyz)/2 − dz² is −0.06, with z along the axis of Vzz. These counts move charge from anions to cations, so they compare only between sites with like neighbours, and to about 0.03 electron. A positive imbalance makes Vzz more positive, but uneven p orbitals, which aren't counted, often outweigh it.", "At Ti1, Ti2 and Ti3, a coarser mesh of k-points may change the gradient by up to a quarter, or by 0.04 × 10²¹ V/m² where it is small.", "Where the asymmetry is near 1, Vzz's sign and axis say little.", "The remaining notes are on the crystal's structure and ground state.", "Another structure of this formula, one from OQMD in space group P2_1/m, lies 13 meV per atom below the crystal."]}, "run_times": {"this_property": ["r²SCAN single point with electric field gradients, 2 runs (24 atoms, spin-polarised): 39 s (216 k-points) and 64 s (504 k-points) on 16 vCPUs (AMD EPYC).", "r²SCAN single point (24 atoms, 216 k-points, spin-polarised): 94 s on 16 vCPUs (Intel Xeon).", "Together these used 53 vCPU-minutes."]}}